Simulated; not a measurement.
{"material": "amorphous SiO₂/largely crystalline HfO₂ with an oxide layer of 75% Te and 25% Ga", "family": "dipole layers between amorphous silica and largely crystalline hafnia", "design": {"dopant": "Ga", "codopant": "Te", "share": 75}, "added_cations_1e14_per_cm2": {"Ga": 1.81, "Te": 5.44}, "method": "Learned potentials made this structure. NEP89 quenched the two films, and PET-MAD relaxed them, and then, with every mass set to 25 u, melted the middle of the stack at 5000 K, held it at 3200 K for 4.5 ps, cooled it to 1400 K in 9 ps and then to 100 K, and relaxed it. r²SCAN at 500 eV (PAW, Γ point, dipole correction) then relaxed it for up to 12 steps, towards 0.12 eV/Å. Atoms tagged 0 stayed where the potentials put them, and those tagged 2 moved as one body. The undoped stacks' and crystalline oxides' values were calculated beforehand in the DFT code, with the same PAW files. A threshold shift is the vacuum step of a blank, which is the same stack with a layer of HfO₂, less this stack's.", "check_against_measurements": "This method missed its check: for six elements, differences between mean shifts were 0.32 V off, where 0.25 was allowed and predicting no change gives 0.44. That supports a large change's direction, and not its size. The other quantities are unchecked. No measured shift was compared for Ga. No measured shift was compared for Te.", "limits": "There is no silicon channel, gate metal or fixed charge, and the layer was put at the interface by hand. The potentials have no explicit long-range electrostatics. PET-MAD's energies favour large dipoles more than r²SCAN's do, so it probably exaggerates differences between layers. The slab's free faces can set its gap. The melt's height is fixed by an assumed volume for each oxide, which the added thickness mostly repeats.", "note": "This is one small glass. Its step scatters from glass to glass by 0.6 to 1.2 V, depending on the layer, so only the mean of many is a prediction. A state's shares are as the DFT code divides it among the atoms, and another division would give other shares.", "zero_of_the_shifts": "The blank only adds HfO₂ to HfO₂, which should shift nothing, yet its vacuum step lies 0.26 ± 0.05 V from that of the stack with no layer, for an unknown cause. So the zero of these shifts is unsure by about that much, and those from the blank were mostly more negative than the measured ones.", "threshold_shift_of_all_cells_V": {"mean": -0.64, "standard_error": 0.068, "cells": 127, "mean_from_the_stack_with_no_layer": -0.374}, "r2SCAN": {"vacuum_step_hafnia_less_silica_eV": -0.207, "slab_gap_eV": 3.232, "highest_filled_state_shares": {"Si": 0.0, "O": 0.94, "Hf": 0.06, "Ga": 0.0, "Te": 0.0}, "lowest_empty_state_shares": {"Si": 0.02, "O": 0.45, "Hf": 0.01, "Ga": 0.0, "Te": 0.52}, "threshold_shift_V": -0.954, "largest_force_left_eV_per_angstrom": 0.099, "dopants": {"Ga": {"effective_coordination_number": 4.67, "oxygen_bond_angstrom": 1.928, "share_of_its_oxygens_on_Si": 0.22, "share_of_its_oxygens_on_Hf": 0.67}, "Te": {"effective_coordination_number": 3.34, "oxygen_bond_angstrom": 1.919, "share_of_its_oxygens_on_Si": 0.3, "share_of_its_oxygens_on_Hf": 0.5}}, "Si_O_Si_bridges": 41, "oxygens_on_one_Si": 14, "O_O_bonds": 0}, "structure_from_the_learned_potentials": {"cell_angstrom": [10.5, 10.5, 30.0], "elements": "Si Si O O Si O Si O Si Si O O O O O O Si O O Si O O Si O O O O O Si O O O O Si O O Si Si O O Si O Si Si O O Si Si O O O O O O Si O O O O O O O Si O O Si O Si Si O O Si O O O O O O Hf O Hf O O O Hf O O O O O O O Hf O O Hf O O O Hf O Hf Hf Hf Hf O Hf O Hf Hf O Hf O O O O O Hf O O Hf Hf O O Hf Hf O O O O O O O O O Hf Hf O O O Hf O Hf Hf O O O Ga O Te O Te O Te O O O Ga O O O Te Te O O Te O", "tags": "01010000111000011101111001001111111001100001110001010110001110011110111022211112211121111122122211112122122121122121211221212111121112221121111211111111111111111111111", "positions_angstrom": [[4.026, 0.804, 6.17], [6.026, 5.33, 14.542], [7.85, 9.579, 5.324], [6.097, 9.044, 11.677], [6.425, 9.243, 6.082], [7.815, 1.216, 8.538], [9.622, 6.257, 5.999], [5.628, 2.714, 8.817], [6.376, 9.76, 17.411], [2.695, 2.632, 10.816], [5.338, 6.548, 15.427], [0.784, 2.546, 5.479], [5.471, 4.987, 5.53], [0.204, 5.222, 5.299], [9.85, 6.064, 7.618], [5.477, 7.979, 9.357], [6.643, 1.694, 9.56], [1.663, 9.875, 9.468], [6.724, 6.075, 7.591], [6.356, 6.613, 9.115], [10.213, 4.384, 9.676], [3.659, 3.827, 10.298], [0.065, 4.213, 11.256], [9.876, 7.841, 5.652], [8.093, 5.905, 5.49], [2.991, 4.49, 14.98], [2.8, 4.302, 5.418], [1.184, 4.244, 7.492], [7.087, 9.196, 12.937], [5.822, 0.318, 9.832], [1.446, 6.271, 9.313], [2.283, 1.869, 9.458], [6.318, 8.562, 14.175], [4.75, 4.055, 9.107], [5.585, 5.311, 9.712], [3.598, 0.368, 7.703], [8.024, 10.09, 8.447], [0.876, 6.905, 10.706], [5.693, 4.11, 15.552], [4.524, 2.376, 6.014], [1.084, 0.961, 5.782], [5.212, 10.276, 5.698], [9.383, 9.387, 5.894], [8.528, 8.074, 10.708], [7.357, 2.434, 10.783], [3.487, 1.769, 11.935], [1.238, 4.073, 5.88], [2.177, 0.593, 8.492], [4.113, 4.438, 7.671], [3.835, 9.536, 10.668], [6.049, 7.687, 5.683], [6.568, 8.316, 18.287], [2.629, 0.649, 5.302], [8.203, 9.441, 9.905], [5.359, 9.336, 10.3], [6.734, 9.429, 7.684], [9.28, 9.691, 7.499], [1.032, 0.646, 7.37], [0.527, 5.709, 11.76], [1.332, 3.233, 11.489], [1.981, 7.879, 11.3], [10.432, 10.447, 5.201], [4.257, 4.004, 6.113], [6.214, 0.602, 18.277], [6.566, 2.746, 13.192], [2.276, 9.422, 10.901], [10.058, 7.738, 10.396], [0.467, 5.274, 8.512], [2.935, 0.669, 13.056], [7.669, 6.838, 10.068], [1.828, 10.342, 12.157], [6.55, 6.152, 5.997], [5.517, 9.689, 23.987], [7.982, 8.27, 22.645], [2.967, 9.813, 24.101], [8.368, 8.331, 12.312], [9.259, 2.868, 20.063], [0.237, 1.164, 22.084], [2.721, 6.449, 18.819], [10.49, 9.84, 24.144], [9.818, 1.266, 23.791], [6.888, 6.597, 20.406], [0.192, 8.071, 22.065], [9.51, 6.375, 19.755], [9.585, 4.604, 23.658], [1.682, 4.686, 18.635], [3.7, 8.481, 19.034], [0.554, 6.126, 15.344], [9.351, 9.871, 20.454], [0.253, 4.636, 21.968], [3.078, 6.47, 24.028], [8.007, 4.418, 22.474], [5.3, 1.253, 19.96], [0.582, 2.929, 23.937], [8.451, 6.296, 24.118], [6.738, 9.874, 22.418], [4.01, 10.172, 13.708], [1.38, 2.697, 20.232], [5.49, 4.826, 21.987], [0.059, 8.308, 19.838], [5.546, 1.214, 22.182], [5.409, 8.005, 19.992], [4.222, 8.152, 23.539], [1.911, 2.925, 22.412], [9.585, 10.078, 16.981], [2.734, 8.179, 22.125], [1.623, 9.876, 22.494], [6.035, 9.915, 20.527], [4.273, 0.966, 23.792], [10.398, 0.919, 19.949], [1.361, 7.911, 18.136], [9.644, 7.945, 23.696], [0.391, 6.356, 24.0], [6.632, 2.744, 19.912], [2.812, 4.717, 22.184], [0.164, 0.654, 15.623], [5.799, 1.656, 24.799], [5.551, 4.558, 19.9], [3.55, 0.94, 18.817], [8.669, 2.876, 24.5], [6.948, 6.244, 22.601], [2.795, 2.934, 18.733], [8.057, 0.786, 23.07], [2.25, 1.607, 14.185], [4.341, 4.853, 23.693], [8.02, 6.729, 18.466], [5.471, 8.052, 21.987], [3.055, 6.475, 16.83], [10.27, 8.51, 15.693], [3.498, 2.93, 23.862], [1.446, 9.842, 20.462], [1.408, 6.554, 20.381], [8.441, 2.22, 15.303], [5.57, 6.682, 23.975], [2.752, 1.061, 22.27], [1.705, 6.38, 22.43], [0.05, 4.577, 19.824], [7.039, 4.916, 18.534], [6.03, 4.209, 24.479], [4.34, 6.23, 19.957], [4.433, 8.573, 14.935], [4.154, 3.014, 20.259], [2.652, 9.785, 17.963], [6.859, 2.723, 23.56], [5.014, 5.306, 13.165], [8.378, 6.443, 16.483], [9.243, 8.456, 18.245], [1.553, 7.51, 16.181], [7.642, 9.965, 16.416], [9.371, 6.948, 14.987], [7.613, 0.197, 13.32], [6.933, 1.49, 14.658], [2.107, 2.219, 16.919], [0.979, 2.299, 15.414], [7.474, 5.258, 13.805], [2.586, 9.068, 16.054], [0.754, 10.447, 18.232], [4.247, 5.062, 16.355], [3.052, 7.254, 14.054], [9.176, 1.18, 18.237], [4.972, 9.54, 16.626], [8.18, 2.967, 18.358], [3.109, 5.487, 13.402], [9.308, 3.724, 12.168], [4.231, 4.339, 18.093], [7.377, 3.996, 12.041], [9.639, 4.195, 18.002]]}, "structure_after_r2SCAN": {"cell_angstrom": [10.5, 10.5, 30.0], "elements": "Si Si O O Si O Si O Si Si O O O O O O Si O O Si O O Si O O O O O Si O O O O Si O O Si Si O O Si O Si Si O O Si Si O O O O O O Si O O O O O O O Si O O Si O Si Si O O Si O O O O O O Hf O Hf O O O Hf O O O O O O O Hf O O Hf O O O Hf O Hf Hf Hf Hf O Hf O Hf Hf O Hf O O O O O Hf O O Hf Hf O O Hf Hf O O O O O O O O O Hf Hf O O O Hf O Hf Hf O O O Ga O Te O Te O Te O O O Ga O O O Te Te O O Te O", "tags": "01010000111000011101111001001111111001100001110001010110001110011110111022211112211121111122122211112122122121122121211221212111121112221121111211111111111111111111111", "positions_angstrom": [[4.026, 0.804, 6.17], [6.209, 5.282, 14.547], [7.85, 9.579, 5.324], [6.174, 9.048, 11.681], [6.425, 9.243, 6.082], [7.815, 1.216, 8.538], [9.622, 6.257, 5.999], [5.628, 2.714, 8.817], [6.68, 9.525, 17.407], [2.744, 2.594, 10.824], [5.539, 6.492, 15.422], [0.784, 2.546, 5.479], [5.471, 4.987, 5.53], [0.204, 5.222, 5.299], [9.85, 6.064, 7.618], [5.518, 7.972, 9.372], [6.65, 1.698, 9.565], [1.707, 9.867, 9.478], [6.724, 6.075, 7.591], [6.376, 6.6, 9.119], [10.243, 4.378, 9.684], [3.686, 3.809, 10.31], [0.135, 4.189, 11.254], [9.876, 7.841, 5.652], [8.093, 5.905, 5.49], [3.216, 4.336, 15.008], [2.8, 4.302, 5.418], [1.184, 4.244, 7.492], [7.213, 9.155, 12.907], [5.846, 0.312, 9.839], [1.49, 6.248, 9.288], [2.299, 1.867, 9.455], [6.471, 8.533, 14.156], [4.756, 4.054, 9.109], [5.592, 5.309, 9.71], [3.598, 0.368, 7.703], [8.024, 10.09, 8.447], [0.937, 6.881, 10.688], [5.936, 4.037, 15.548], [4.524, 2.376, 6.014], [1.084, 0.961, 5.782], [5.212, 10.276, 5.698], [9.383, 9.387, 5.894], [8.587, 8.035, 10.661], [7.379, 2.435, 10.774], [3.556, 1.715, 11.916], [1.238, 4.073, 5.88], [2.177, 0.593, 8.492], [4.113, 4.438, 7.671], [3.882, 9.507, 10.685], [6.049, 7.687, 5.683], [6.865, 8.078, 18.278], [2.629, 0.649, 5.302], [8.237, 9.413, 9.887], [5.407, 9.327, 10.319], [6.734, 9.429, 7.684], [9.28, 9.691, 7.499], [1.032, 0.646, 7.37], [0.614, 5.683, 11.748], [1.386, 3.198, 11.497], [2.017, 7.867, 11.299], [10.432, 10.447, 5.201], [4.257, 4.004, 6.113], [6.527, 0.353, 18.303], [6.773, 2.688, 13.222], [2.322, 9.409, 10.91], [10.111, 7.689, 10.339], [0.467, 5.274, 8.512], [3.031, 0.613, 13.066], [7.714, 6.806, 10.032], [1.892, 10.311, 12.181], [6.55, 6.152, 5.997], [5.853, 9.45, 24.021], [8.318, 8.031, 22.679], [3.303, 9.574, 24.134], [8.453, 8.26, 12.265], [9.575, 2.662, 20.078], [0.575, 0.929, 22.118], [3.04, 6.228, 18.879], [10.826, 9.601, 24.178], [10.154, 1.027, 23.825], [7.226, 6.396, 20.422], [0.527, 7.834, 22.102], [9.814, 6.164, 19.832], [9.921, 4.364, 23.692], [1.991, 4.45, 18.683], [4.023, 8.236, 19.076], [0.817, 5.928, 15.4], [9.679, 9.665, 20.5], [0.588, 4.399, 22.001], [3.414, 6.231, 24.062], [8.342, 4.179, 22.508], [5.642, 1.012, 19.986], [0.918, 2.69, 23.971], [8.787, 6.056, 24.152], [7.074, 9.635, 22.452], [4.084, 10.1, 13.732], [1.701, 2.453, 20.262], [5.835, 4.583, 22.013], [0.354, 8.079, 19.903], [5.882, 0.975, 22.216], [5.743, 7.784, 20.021], [4.557, 7.913, 23.573], [2.247, 2.686, 22.446], [9.874, 9.858, 17.044], [3.07, 7.94, 22.159], [1.959, 9.637, 22.528], [6.378, 9.681, 20.553], [4.609, 0.727, 23.825], [10.701, 0.721, 19.986], [1.652, 7.688, 18.213], [9.98, 7.706, 23.73], [0.727, 6.116, 24.034], [6.981, 2.508, 19.914], [3.148, 4.478, 22.218], [0.434, 0.465, 15.677], [6.135, 1.417, 24.833], [5.852, 4.33, 19.932], [3.872, 0.714, 18.876], [9.005, 2.636, 24.534], [7.283, 6.005, 22.635], [3.115, 2.709, 18.776], [8.393, 0.546, 23.104], [2.37, 1.599, 14.171], [4.677, 4.614, 23.727], [8.345, 6.489, 18.505], [5.796, 7.822, 22.018], [3.302, 6.255, 16.885], [10.569, 8.306, 15.731], [3.834, 2.691, 23.896], [1.789, 9.591, 20.471], [1.723, 6.305, 20.419], [8.767, 2.102, 15.169], [5.906, 6.443, 24.009], [3.087, 0.822, 22.304], [2.041, 6.141, 22.464], [0.371, 4.372, 19.872], [7.308, 4.702, 18.549], [6.366, 3.97, 24.513], [4.669, 5.999, 19.998], [4.612, 8.479, 14.951], [4.492, 2.788, 20.283], [2.926, 9.573, 18.098], [7.195, 2.484, 23.594], [5.169, 5.222, 13.182], [8.646, 6.271, 16.474], [9.539, 8.233, 18.302], [1.831, 7.306, 16.259], [7.954, 9.754, 16.427], [9.671, 6.772, 15.018], [7.794, 0.144, 13.264], [7.208, 1.415, 14.636], [2.386, 2.01, 16.96], [1.172, 2.142, 15.533], [7.637, 5.215, 13.774], [2.843, 8.881, 16.163], [1.035, 10.258, 18.281], [4.48, 4.87, 16.387], [3.221, 7.119, 14.091], [9.459, 0.981, 18.266], [5.274, 9.355, 16.621], [8.469, 2.77, 18.389], [3.276, 5.354, 13.458], [9.381, 3.692, 12.152], [4.518, 4.13, 18.116], [7.47, 3.976, 12.049], [9.875, 4.082, 18.08]]}, "run_times": ["melt and quench of 2 cells with the learned potential PET-MAD, 64 runs (167 atoms): 2,304 to 5,700 s each on 4 vCPUs (AMD EPYC, Intel Xeon).", "r²SCAN relaxation, 128 runs (167 atoms): 124 to 1,288 s each on 16 vCPUs (AMD EPYC, Intel Xeon).", "HSE06 single point, 3 runs (167 atoms): 437 to 602 s each on 16 vCPUs (AMD EPYC)."]}